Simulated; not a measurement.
{"title": "Mg in place of In, by its depth in InP(110)", "sort": "surface segregation", "process": "epitaxy on InP from the vapour, or its doping, pretreatment or contamination", "equation": "Mg (deep) + In (shallow) → Mg (shallow) + In (deep)", "surface": "InP(110): unreconstructed, and the face of cleavage rather than the usual one of growth. It is clean.", "series": [{"series": "surface segregation, as the dopant changes (its sublattice: cation sites; crystal: InP; face: (110); cover: none)", "what_changes": "the dopant", "here": "Mg"}, {"series": "surface segregation, as the face changes (dopant: Mg; its sublattice: cation sites; crystal: InP; cover: none)", "what_changes": "the face", "here": "(110)"}, {"series": "surface segregation, as the crystal changes (dopant: Mg; its sublattice: cation sites; face: (110); cover: none)", "what_changes": "the crystal", "here": "InP"}], "method": {"slab": "The slab has 9 atomic layers, and was built at the bulk's r²SCAN+rVV10 lattice constants. Its lowest layer is held, as is the underside's ending of H. The top's reconstruction and cover were chosen, and weren't tested against others. The dopant was relaxed from the lattice's sites. No other form, such as an interstitial, was searched for. For this record DFT relaxed all but the 24 held atoms of the slab's 120 (In₅₃MgP₅₄H₁₂), in a periodic cell of 12.49 by 11.77 Å at 90° (1.47 nm²) that is 30 Å high.", "dft": "Plane-wave PAW DFT in our DFT code, with a cutoff of 510 eV (around which the plane waves fade out), a 2×2 mesh of k-points shifted from Γ by 0.5 and 0.5 of a step, Gaussian smearing of 0.02 eV and a dipole correction. Structures were converged on r²SCAN+rVV10's own forces, to 0.03 eV/Å unless a doubt says otherwise, by our optimiser, in which a learned potential only chooses the next point. Each energy is then a single point with a search for lower electronic states, magnetic ones included. The values in HSE06-D3(BJ), rev-vdW-DF2 and RPBE are such single points on r²SCAN+rVV10's structures, and not those methods' own minima or saddles. RPBE has no dispersion term, so can put a state that dispersion binds, as it does a large adsorbed molecule, far too high.", "search": "Each slab was relaxed by DFT from the built lattice, with no search for rebuilt forms, so a lower form may exist.", "warnings": "The optimiser's points go through the program's interface for dynamics, which can warn of a trajectory's energy whenever the search jumps to an unrelated structure. A real change of electronic state at a given structure shows against its single point, and is then listed as a doubt."}, "known_errors": ["This sort of step missed our check against measurements. Against 6 measured segregation enthalpies on Si(001) and Ge(001), r²SCAN+rVV10 was off by 0.29 eV on average (53% of their mean size), and too low in 4. On the same structures the error was 0.30 eV (53%) in HSE06-D3(BJ), 0.26 eV (47%) in rev-vdW-DF2, 0.28 eV (51%) in RPBE. Of 9 differences over 0.3 eV between those cases, r²SCAN+rVV10 had the right sign in 8, and was off by 0.39 eV (72%) on average. The references are all one laboratory's, from growth that may not have reached equilibrium, and no compound was checked.", "On our structures, mostly of non-metals, VASP's single points repeated 133 of r²SCAN+rVV10's barriers to 0.008 eV on average (1% of their mean size), and 159 reaction energies to 0.012 eV (1%). A finer k-mesh moved such values by under 0.01 eV on average (under 1%), and by 0.17 eV at most.", "Segregation energies can depend more on the k-mesh than that average, where the dopant gives a carrier. A dopant can also give its carrier to the surface's own states, and its energy then needn't have levelled off by the deep reference's layer.", "Energies are electronic ones, extrapolated to no smearing, with no zero-point, thermal or entropy terms and no spin–orbit coupling. They hold for this slab and coverage, and the slab's size wasn't varied for this case."], "values": [{"quantity": "segregation energy to the top atomic layer", "definition": "The neutral slab's energy with the Mg atom there, less that with it in the sixth atomic layer, so it's negative where the shallower site is favoured. There is one Mg atom to 147 Å² of the face, so neither state is the dilute bulk's.", "eV": {"r²SCAN+rVV10": -0.13, "HSE06-D3(BJ)": -0.37, "rev-vdW-DF2": 0.12, "RPBE": 0.15}, "agreement": "The slab's 3 methods with dispersion disagree on the sign, and span 0.49 eV, or 377% of r²SCAN+rVV10's value. RPBE, without dispersion, has the opposite sign to r²SCAN+rVV10."}, {"quantity": "segregation energy to the second atomic layer", "definition": "As for the value before, at this site.", "eV": {"r²SCAN+rVV10": 0.02, "HSE06-D3(BJ)": 0.0, "rev-vdW-DF2": 0.06, "RPBE": 0.06}, "agreement": "The slab's 3 methods with dispersion span 0.06 eV."}, {"quantity": "segregation energy to the third atomic layer", "definition": "As for the value before, at this site.", "eV": {"r²SCAN+rVV10": -0.02, "HSE06-D3(BJ)": -0.04, "rev-vdW-DF2": 0.01, "RPBE": 0.02}, "agreement": "The slab's 3 methods with dispersion lie on both sides of zero, and span 0.05 eV."}, {"quantity": "segregation energy to the fourth atomic layer", "definition": "As for the value before, at this site.", "eV": {"r²SCAN+rVV10": -0.02, "HSE06-D3(BJ)": -0.02, "rev-vdW-DF2": -0.01, "RPBE": 0.0}, "agreement": "The slab's 3 methods with dispersion agree on the sign, and span 0.01 eV."}], "notes": ["HSE06-D3(BJ)'s values are less sure, since the program warned of the state “Mg in the second atomic layer”, the state “Mg in the third atomic layer”, the state “Mg in the fourth atomic layer” and the state “Mg in the sixth atomic layer” (gap may close).", "In HSE06-D3(BJ) the atoms' moments differ much from r²SCAN+rVV10's in the state “Mg in the sixth atomic layer”."], "states": {"about": "All of these are r²SCAN+rVV10's, unless a key names another method. An atom's number is its place in the cell, and a bonded neighbour is any atom within about 1.3 times the sum of the covalent radii, which at a saddle can be a mere contact. Atoms' moments are Hirshfeld's. A slab's gap and edges are those of the whole thin slab at its k-points, surface states and underside included, so they aren't the material's own. Those points omit Γ, so they can overstate even the slab's gap, and serve only to compare states. The dipole is the whole cell's, and is positive where its positive end is on top.", "each": [{"state": "Mg in the top atomic layer", "formula": "In₅₃MgP₅₄H₁₂", "forms_relaxed_by_dft": 1, "bonded_neighbours_Å": {"Mg8": "P4 2.44, P20 2.49, P5 2.54"}, "bader_charges_e": {"Mg8": 1.58}, "moments_muB": {"cell": 1.0, "P5": 0.7}, "gap_eV": {"r²SCAN+rVV10": 0.62, "HSE06-D3(BJ)": 1.06}, "band_edges_from_the_vacuum_eV": {"r²SCAN+rVV10": {"highest_filled": -5.42, "lowest_empty": -4.79}, "HSE06-D3(BJ)": {"highest_filled": -5.6, "lowest_empty": -4.55}}, "dipole_e_Å": 0.06, "positions_Å": "P4 2.00 4.06 24.40; P5 6.20 4.51 23.94; Mg8 3.87 5.51 23.81; P20 4.16 7.23 22.03"}, {"state": "Mg in the second atomic layer", "formula": "In₅₃MgP₅₄H₁₂", "forms_relaxed_by_dft": 1, "bonded_neighbours_Å": {"Mg16": "P13 2.53, P14 2.53, P4 2.56, P28 2.59"}, "bader_charges_e": {"Mg16": 1.61}, "moments_muB": {"cell": 0.86}, "gap_eV": {"r²SCAN+rVV10": 0.04, "HSE06-D3(BJ)": 0.11}, "band_edges_from_the_vacuum_eV": {"HSE06-D3(BJ)": {"highest_filled": -5.89, "lowest_empty": -5.78}}, "dipole_e_Å": -0.25, "positions_Å": "P4 2.08 4.25 24.38; P13 0.04 1.44 21.97; P14 4.12 1.44 21.97; Mg16 2.08 2.92 22.19; P28 2.08 4.30 20.00"}, {"state": "Mg in the third atomic layer", "formula": "In₅₃MgP₅₄H₁₂", "forms_relaxed_by_dft": 1, "bonded_neighbours_Å": {"Mg32": "P44 2.51, P29 2.53, P28 2.53, P20 2.53"}, "bader_charges_e": {"Mg32": 1.61}, "moments_muB": {"cell": 0.72}, "gap_eV": {"r²SCAN+rVV10": 0.03, "HSE06-D3(BJ)": 0.1}, "dipole_e_Å": -0.13, "positions_Å": "P20 4.16 7.31 21.94; P28 2.11 4.35 19.93; P29 6.21 4.35 19.93; Mg32 4.16 5.82 19.89; P44 4.16 7.27 17.84"}, {"state": "Mg in the fourth atomic layer", "formula": "In₅₃MgP₅₄H₁₂", "forms_relaxed_by_dft": 1, "bonded_neighbours_Å": {"Mg40": "P28 2.52, P38 2.52, P37 2.52, P52 2.53"}, "bader_charges_e": {"Mg40": 1.62}, "moments_muB": {"cell": 0.44}, "gap_eV": {"r²SCAN+rVV10": 0.02, "HSE06-D3(BJ)": 0.08}, "dipole_e_Å": -0.06, "positions_Å": "P28 2.08 4.32 19.92; P37 0.03 1.42 17.81; P38 4.13 1.42 17.81; Mg40 2.08 2.88 17.85; P52 2.08 4.31 15.77"}, {"state": "Mg in the sixth atomic layer", "formula": "In₅₃MgP₅₄H₁₂", "forms_relaxed_by_dft": 1, "bonded_neighbours_Å": {"Mg64": "P62 2.52, P61 2.52, P52 2.52, P76 2.52"}, "bader_charges_e": {"Mg64": 1.62}, "gap_eV": {"r²SCAN+rVV10": 0.01, "HSE06-D3(BJ)": 0.08}, "dipole_e_Å": 0.08, "positions_Å": "P52 2.08 4.32 15.72; P61 0.03 1.41 13.67; P62 4.13 1.41 13.67; Mg64 2.08 2.87 13.66; P76 2.08 4.30 11.58"}]}, "run_times": ["r²SCAN+rVV10 relaxation in our DFT code, with the learned potential PET-MAD choosing the steps, 5 runs (120 atoms): 594 to 1,361 s each on 16 vCPUs (AMD EPYC, Intel Xeon).", "r²SCAN+rVV10 single point in our DFT code, with a search for lower electronic states, 5 runs (120 atoms): 230 to 524 s each on 16 vCPUs (AMD EPYC, Intel Xeon, Intel Xeon 6975P-C).", "rev-vdW-DF2 single point in our DFT code, with a search for lower electronic states, 5 runs (120 atoms): 189 to 604 s each on 16 vCPUs (AMD EPYC, Intel Xeon).", "RPBE single point in our DFT code, with a search for lower electronic states, 5 runs (120 atoms): 150 to 606 s each on 16 vCPUs (AMD EPYC, Intel Xeon).", "HSE06-D3(BJ) single point in our DFT code, with a search for lower electronic states, 5 runs (120 atoms): 29 to 39 s each on one H100."]}